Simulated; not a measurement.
{"step": "Ti(CH3CH(CH3)O)4* + H* → Ti(CH3CH(CH3)O)3* + CH3CH(CH3)OH*", "face": "γ-TiAl(110)", "about": "Part of a network of reactions for the thermal atomic layer deposition of TiAl on itself. The slab was cut from the crystal at rev-vdW-DF2's lattice (a = 2.808, c = 4.064 Å), and is 8.4 Å thick, with its lowest 57% of atoms held and Al outermost. Its indices are those of the usual four-atom cell, whose a is √2 times that one. In rev-vdW-DF2 it had the lowest surface energy, by only 1 to 3%, of 8 endings of 5 low-index faces that aren't polar, each in its smallest cell, at chemical potentials midway between those of the film's equilibria with its two neighbouring solids. In rev-vdW-DF2's tests of this slab with Cl, CO and an adatom, a finer k-mesh than the energies' moved an energy of adsorption by up to 0.02 eV (1.3%), a wider cell (where the site was the same) by 0.02 eV (1.4%), and more held layers by 0.09 eV (6.0%), where the percentages are of those energies' mean size. The film is taken to be this form of the crystal, though it may grow in another, or be amorphous. The clean slab has no moment in rev-vdW-DF2, but r²SCAN+rVV10 has a magnetic state that is 5 meV an atom lower, which isn't used.", "method": "Plane-wave PAW DFT in our DFT code. rev-vdW-DF2 made the structures and vibrations, from starts that learned potentials proposed, and r²SCAN+rVV10, optB88-vdW and RPBE are single points on those structures. optB88-vdW is close kin to rev-vdW-DF2, so their agreement shows little, and RPBE has no dispersion, so it binds large fragments too weakly. A star marks what is adsorbed. Each fragment is alone in its cell on a clean face, where a film that grows is crowded and rough. Energies are electronic, with no zero-point energy unless they say so. The slab is Al64Ti48, with its lowest 64 atoms held, in a cell of 1.83 nm² by 27.5 Å, with a dipole correction. Its k-mesh is 2×2 shifted for structures and 2×2 shifted for energies, which are extrapolated from a Gaussian smearing of 0.2 eV. Each energy had a search for lower electronic states. rev-vdW-DF2's also tested for a magnet, and the other methods have spin only where it found one. Wavenumbers are with the slab held still, so by the reduced mass the stretch of a bond to one of its atoms is too low, by up to about half where that atom is much the lighter. Reactants and products are each at their lowest found, and apart, from runs that aren't among those timed here. For a metal complex that any cycle doses, a whole silane, H2, O2, O3 and N2O, that is only among the forms in which it lands from the gas. Atoms count as bonded within 1.22 times the sum of their covalent radii plus 0.1 Å, and hollows of different stacking aren't told apart.", "search": "The learned potential PET-MAD began 18 scans and 40 guesses with the bonds half made, and refined the lowest. Another learned potential climbed from 32 copies of the lowest tops. DFT tried 3 of the lowest paths, and a lower one may exist. Moves between sites and conformers are taken to be faster than the step. One calculator jumped between all these structures, which is the likely cause of any warning on its trajectory's energy.", "known_errors": ["Against 15 barriers of small molecules on Ru, Rh, Ir and NiAl, derived from measurements (three are those of functionals that match molecular beams, one of them RPBE), the mean absolute error was 0.41 eV (46% of the mean size) in rev-vdW-DF2, 0.50 (55%) in r²SCAN+rVV10, 0.35 (39%) in optB88-vdW and 0.16 (18%) in RPBE. On average rev-vdW-DF2 put the 7 from the gas 0.56 eV (77%) too low, the 5 splittings on the surface 0.29 eV (31%) too low and the 3 recombinations 0.28 eV (22%) too high. In rev-vdW-DF2, 29 differences between them of over 0.2 eV (0.87 on average) were 58% off, and 86% had the right sign. So rev-vdW-DF2 missed our pass mark (0.2 eV and 25%, with differences under 50% off and 85% right in sign). RPBE met it. Trends between faces are barely tested. No measured case had a halogen, a precursor or a large ligand, or was on Mo or a silicide.", "In all 26 whole reactions that were checked against tabulated enthalpies (of metal halides, carbonyls and RuO₄), all four methods put the way from the gaseous precursor to the film too far uphill, by a mean 1.6 to 1.9 eV a molecule (47% to 57% of the mean size). Their spread doesn't show this error, and how it's shared among the steps is unknown.", "A random 162 steps were searched again on PET-MAD alone, about three times as hard and from another seed. In rev-vdW-DF2 its top was over 0.1 eV lower (about 14% of a typical barrier) in 24, and that much higher in 11. Only 10 of the lower ones were converged saddles that lead to the products, and those were at most 0.5 eV lower.", "As a test of the program alone, VASP made r²SCAN+rVV10 single points on the same structures for 1099 steps of smaller fragments without spin. Its barriers differed from our DFT code's by a mean 0.004 eV (0.6% of their mean size), and by at most 0.03."], "outcome": "The top is a saddle that was converged on DFT's forces, with a negative curvature along its mode. DFT relaxations from its two sides gave the structures before and after it. Those could stop at 0.05 eV/Å, so either may be a shelf and no true minimum.", "top_above_the_reactants_eV": {"rev-vdW-DF2": 2.12, "r²SCAN+rVV10": 2.29, "optB88-vdW": 2.23, "RPBE": 1.72, "range": "0.57 eV, 27% of their mean size (0.17 eV without RPBE)"}, "reaction_energy_eV": {"rev-vdW-DF2": 1.42, "r²SCAN+rVV10": 1.54, "optB88-vdW": 1.58, "RPBE": 0.47, "range": "1.11 eV, 89% of their mean size (0.16 eV without RPBE)", "signs": "agree"}, "rates": {"about": "By transition-state theory, at kT/h over the highest in free energy of the top and the two sides, with no tunnelling, diffusion or count of equivalent paths. Where two fragments meet, a constant is per site, and is to be multiplied by both coverages. The adsorbate's atoms vibrate harmonically on a rigid slab, with imaginary modes and those under 50 cm⁻¹ raised to that, which understates the entropy of what is loosely bound.", "°C": [200, 300, 400], "forward": {"rev-vdW-DF2_zero_point_change_to_the_top_eV": -0.09, "rev-vdW-DF2_prefactor_over_the_top_at_300_°C_per_s": "4.1e+14", "log10_rate_constant_per_s": {"rev-vdW-DF2": [-7.1, -3.2, -0.5], "r²SCAN+rVV10": [-8.9, -4.7, -1.7], "optB88-vdW": [-8.3, -4.2, -1.3], "RPBE": [-2.8, 0.3, 2.5], "range": [6.1, 5.0, 4.2], "range_without_RPBE": [1.8, 1.5, 1.2]}}, "backward": {"rev-vdW-DF2_zero_point_change_to_the_top_eV": -0.18, "rev-vdW-DF2_prefactor_over_the_top_at_300_°C_per_s": "1.9e+11", "log10_rate_constant_per_s": {"rev-vdW-DF2": [5.8, 6.8, 7.5], "r²SCAN+rVV10": [5.2, 6.3, 7.0], "optB88-vdW": [6.3, 7.2, 7.8], "RPBE": [-0.2, 1.8, 3.3], "range": [6.5, 5.4, 4.5], "range_without_RPBE": [1.1, 0.9, 0.8]}}}, "in_rev-vdW-DF2": {"apart": {"Ti(CH3CH(CH3)O)4*": "Ti to 4 Al and 1 Ti; O to 1 Al (×4)", "H*": "H to 1 Al and 2 Ti", "Ti(CH3CH(CH3)O)3*": "Ti to 4 Al and 1 Ti; O to 1 Al (×2)", "CH3CH(CH3)OH*": "O to 1 Al"}, "along_the_path": {"before": {"eV_against_the_top_on_the_structures_mesh": -1.98, "parting_Ti1–O45_Å": 2.1, "forming_O45–H46_Å": 2.92, "bonded": "Ti to 4 Al and 1 Ti; O to 1 Al (×4); H to 1 Al and 2 Ti"}, "top": {"eV_against_the_top_on_the_structures_mesh": 0.0, "parting_Ti1–O45_Å": 3.66, "forming_O45–H46_Å": 1.29, "bonded": "Ti to 4 Al and 1 Ti; O to 1 Al (×3)"}, "after": {"eV_against_the_top_on_the_structures_mesh": -0.28, "parting_Ti1–O45_Å": 3.45, "forming_O45–H46_Å": 1.0, "bonded": "Ti to 4 Al and 1 Ti; O to 1 Al (×3)"}}, "at_the_top": {"bonds_to_the_slab_Å": {"Ti1–Al(s)": [2.84, 2.88, 3.09, 3.09], "Ti1–Ti(s)": [2.84], "O12–Al(s)": [1.93], "O23–Al(s)": [1.88], "O45–Al(s)": [1.92]}, "own_bonds_Å": {"C2–C6": 1.52, "C6–C8": 1.52, "Ti1–O12": 1.97, "C6–O12": 1.46, "C13–C17": 1.52, "C17–C19": 1.52, "Ti1–O23": 1.96, "C17–O23": 1.46, "C24–C28": 1.53, "C28–C30": 1.52, "Ti1–O34": 1.81, "C28–O34": 1.43, "C35–C39": 1.51, "C39–C41": 1.52, "C39–O45": 1.45}, "bader_charge_e": -1.44, "bader_charges_e": {"Ti1": 1.51, "C2": 0.01, "C6": 0.46, "C8": 0.01, "O12": -1.3, "C13": 0.02, "C17": 0.47, "C19": 0.01, "O23": -1.31, "C24": 0.03, "C28": 0.51, "C30": 0.01, "O34": -1.11, "C35": 0.02, "C39": 0.45, "C41": 0.02, "O45": -1.22}, "work_function_eV": {"clean": 4.27, "with_it": 3.28}, "d_band_centre_of_the_bonded_atoms_when_clean_eV": 1.13, "largest_move_of_a_slab_atom_Å": 0.18, "wavenumbers_cm-1": "1248i 36 39 54 58 64 73 76 82 88 91 100 113 116 120 129 140 149 158 169 184 189 203 211 218 224 227 236 252 259 267 280 285 314 338 351 388 402 408 426 430 453 460 503 510 513 568 577 776 801 809 815 841 896 899 902 902 905 906 909 910 912 916 922 967 1011 1085 1089 1094 1096 1106 1118 1125 1132 1142 1148 1152 1165 1297 1305 1306 1312 1323 1323 1327 1332 1342 1347 1348 1349 1361 1363 1364 1367 1417 1418 1420 1422 1423 1425 1427 1430 1433 1435 1438 1441 1447 1448 1454 1455 2855 2856 2903 2917 2926 2926 2929 2931 2935 2939 2945 2947 2986 2990 2994 2996 2999 3002 3004 3005 3006 3008 3012 3019 3020 3025 3031 3061", "structure_Å": "Ti1 0.00 0.00 1.66; C2 0.34 -3.95 3.28; H3 1.40 -3.67 3.41; H4 0.25 -4.58 2.39; H5 0.04 -4.55 4.16; C6 -0.54 -2.72 3.18; H7 -1.58 -3.02 2.99; C8 -0.49 -1.86 4.44; H9 -0.88 -2.43 5.29; H10 0.55 -1.58 4.67; H11 -1.08 -0.95 4.33; O12 -0.15 -1.93 2.02; C13 3.27 -0.63 3.53; H14 2.61 -1.50 3.43; H15 4.12 -0.76 2.84; H16 3.67 -0.61 4.56; C17 2.53 0.66 3.23; H18 1.72 0.81 3.98; C19 3.45 1.87 3.23; H20 3.89 2.01 4.23; H21 4.26 1.74 2.50; H22 2.90 2.79 2.96; O23 1.86 0.54 1.95; C24 -1.72 2.14 4.83; H25 -2.01 3.10 5.27; H26 -2.59 1.47 4.86; H27 -0.91 1.71 5.44; C28 -1.22 2.37 3.40; H29 -2.05 2.75 2.77; C30 -0.07 3.37 3.40; H31 -0.43 4.36 3.73; H32 0.73 3.04 4.07; H33 0.35 3.50 2.39; O34 -0.80 1.13 2.82; C35 -4.03 -0.17 3.36; H36 -3.13 -0.31 3.98; H37 -4.87 0.08 4.02; H38 -3.85 0.69 2.69; C39 -4.32 -1.43 2.58; H40 -5.24 -1.28 1.98; C41 -4.50 -2.64 3.48; H42 -3.61 -2.79 4.11; H43 -5.37 -2.49 4.14; H44 -4.68 -3.55 2.90; O45 -3.24 -1.70 1.64; H46 -3.70 -2.44 0.69; Ti(s) -0.25 0.04 -1.17; Al(s) -2.59 -0.70 0.13; Al(s) -0.14 2.56 -0.05; Al(s) -0.27 -2.45 0.17; Al(s) 2.20 0.95 0.14"}}, "notes": ["Whatever has over nine atoms other than H is in a wider cell than the rest. Each energy is taken against its own cell's clean slab."], "run_times": ["a search for a fragment's poses with the learned potential PET-MAD (157 atoms): 3,664 s on 16 vCPUs (AMD EPYC).", "a search for a step's saddles with the learned potential PET-MAD (158 atoms): 4,190 s on 16 vCPUs (Intel Xeon).", "rev-vdW-DF2 search for a saddle and its ends in our DFT code, with the learned potential PET-MAD choosing the steps, 2 runs (158 atoms): 1,308 to 4,451 s each on 16 vCPUs (AMD EPYC).", "rev-vdW-DF2 relaxation of a slab in our DFT code (112 atoms): 58 s on 16 vCPUs (AMD EPYC).", "rev-vdW-DF2 single point on a slab in our DFT code, with a search for lower electronic states, 3 runs (112 to 158 atoms): 32 to 617 s each on 16 vCPUs (AMD EPYC).", "r²SCAN+rVV10 single point on a slab in our DFT code, with a search for lower electronic states, 2 runs (112 to 158 atoms): 96 to 321 s each on 16 vCPUs (AMD EPYC, Intel Xeon).", "optB88-vdW single point on a slab in our DFT code, with a search for lower electronic states, 2 runs (112 to 158 atoms): 53 to 71 s each on 16 vCPUs (AMD EPYC).", "RPBE single point on a slab in our DFT code, with a search for lower electronic states, 2 runs (112 to 158 atoms): 35 to 48 s each on 16 vCPUs (AMD EPYC).", "searches for saddles and their ends with a learned potential, and not DFT (158 atoms): 14 s on one shared H100.", "rev-vdW-DF2 force constants of an adsorbate by finite differences in our DFT code, 8 runs (158 atoms): 961 to 3,992 s each on 16 vCPUs (AMD EPYC, Intel Xeon)."]}